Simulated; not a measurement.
{"formula": "LiSbTeO6", "space_group": "P-31c", "property": "band gap under pressure", "method": {"name": "r²SCAN, from cells of slightly less and more volume with the shape and atoms relaxed, at 0 K", "program": "dft", "known_error": "In our tests of r²SCAN on nine mostly stiff crystals without moments, the gap's dE/d ln V was on average 1.0 eV from the measured one and its dE/dP 7 meV per GPa, though a soft crystal's error per GPa can be many times that."}, "notes": ["The slopes leave out spin–orbit coupling, which can change them.", "The remaining notes are on the crystal's structure and ground state.", "The gap in r²SCAN is typically 20 to 30% too narrow, by our tests."], "caution": "Some of these results are doubtful; see the notes after them.", "values": {"gap_slope_with_pressure_meV_per_GPa": 14.5, "gap_slope_with_log_volume_eV": -0.79, "least_direct_gap_slope_with_log_volume_eV": -0.65, "hydrostatic_bulk_modulus_GPa": 54.8}, "structure": {"cell": {"a": 5.179, "c": 9.464}, "sites": [["Li", "2b", 0, 0, 0], ["Sb", "2c", "1/3", "2/3", 0.25], ["Te", "2d", "2/3", "1/3", 0.25], ["O", "12i", 0.0086, 0.3693, 0.637]], "relaxed_in": "r²SCAN", "starting_structure": "a calculated one from the Alexandria database"}, "ground_state": {"method": "r²SCAN", "program": "dft", "energy_above_hull_meV_per_atom": 0, "band_gap_eV": 3.17, "band_gap_with_spin_orbit_eV": 3.18, "magnetic_order": "none"}, "notes_on_the_results": {"notes": ["With 2% less and more volume (steps of 0.02 in ln V), and the shape and atoms relaxed, the pressure changes by +1.17 and −1.02 GPa, which is a bulk modulus of 54.8 GPa. Each 1% of volume changes a by 0.13% and c by 0.74%.", "The r²SCAN gap changes by +15 meV when squeezed and by −17 meV when stretched, so dE/d ln V is −0.79 eV and dE/dP is 14.5 meV per GPa.", "The least direct gap changes by +12 meV when squeezed and by −14 meV when stretched, so its dE/d ln V is −0.65 eV and its dE/dP is 11.9 meV per GPa.", "A slope of under 1 eV in the volume is within the method's error, so even its sign is unsure."]}, "run_times": {"this_property": ["r²SCAN relaxation in a fixed cell, 5 runs (18 atoms, 196 k-points): from 5 s to 21 s (both of those: 4 steps) on 16 vCPUs, summing to 60 s.", "r²SCAN single point with band energies, 3 runs (18 atoms, 48 k-points): from 15 s to 18 s (both of those: bands at 30 k-points) on 4 vCPUs (Intel Xeon), summing to 49 s.", "Together these used 19 vCPU-minutes."]}}